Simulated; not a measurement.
{"property": "core-level binding energies and their shifts (XPS)", "surface": "bare MgO(100)", "species": "NH3 (ammonia), adsorbed whole. Its N is bonded to 1 Mg of the surface.", "structure_from": "r²SCAN+rVV10 in our DFT code relaxed it, after a search with a learned potential. It's the lowest structure found in which the adsorbate stays whole, and its reactions, which may lead lower, weren't searched for. In that functional it lies at -0.67 eV from the clean slab and the free adsorbate.", "series": ["Core levels after adsorption of the hydrides of C, N, O and F on bare MgO(100), changing the element", "Core levels after adsorption of the hydrides of group 15 on bare MgO(100), changing the element", "Core levels after adsorption of NHx on bare MgO(100), changing the number of H", "Core levels after adsorption of NH3 on bare oxides, changing the oxide"], "slab": "The slab was cut from the bulk crystal, with 3 planes, of which the lowest is held. Its back is bare and relaxed. Here its cell has 48 Mg, 48 O, N and 3 H in all, on 1.41 nm², which makes 0.71 of the added species per nm².", "definition": "A binding energy is the energy that takes one electron out of that atom's core shell, with the other electrons relaxed and the nuclei held, as in the main line of an X-ray photoelectron spectrum (XPS). It counts from the clean face's vacuum level, with the substrate's own lines held where they are on the clean face, as spectra are aligned in practice. A measured spectrum counts from the sample's Fermi level, and so lies several eV lower, so it's the distances between the lines here, the substrate's included, that compare with one. A shift is this line less the other, so that a positive one is a higher binding energy. Its initial-state part is the change in the depth of the shell's Kohn–Sham level without a hole, and its final-state part is the rest, which is negative where the hole is better screened. Satellites, multiplets and vibrations are left out.", "method": "Plane-wave PAW DFT in VASP 6.6.1, in r²SCAN, HSE06 and PBEsol, all on that one structure, with a cutoff of 450 eV, real-space projectors, Gaussian smearing of 0.05 eV, the Γ point, and the Coulomb kernel cut off across the vacuum. The PAW files are Mg_GW, O, N_GW and H. Each energy is the difference of two self-consistent total energies, with and without the hole (ΔSCF). The hole is spherical and has no spin, and the rest of the core is frozen. The runs have no spin. The electron leaves the slab. Our own classical correction turns the thin slab, with a hole in every cell, into a thick solid with one hole. It treats the hole as a charge in a layered dielectric (after Komsa and Pasquarello, Phys. Rev. Lett. 110, 095505, 2013), whose permittivity is the slab's own answer to a field in r²SCAN. With a hole the bands' fillings are held, with few or no empty bands, so VASP's warnings of too few bands and of their order are expected. The energy is minimised until a step gains under 3 meV, or for at most 16 steps (twice, if those still gain over 30), in PBEsol from the ground state's orbitals, and then in each other functional from the last one's. That aims at the state which grows out of the ground state, though where the hole pulls an empty level down, electrons can drift into it. Charges are Bader's, from critic2, and count the hole's own. They're only a rough guide to a shift, since a hole makes its atom's basin swell, and the border between two atoms of one element moves easily. So a species' gain of Bader electrons overstates what the hole draws from the slab, most of all where its atom is bonded to the surface. A bond here is a distance within about 0.4 Å of the sum of two covalent radii.", "scale": "The calculation gives only differences, so each functional is made to match one measured line of each element, which no shift depends on: N 1s at 405.52 eV in NH3 gas (as given by Jana and Herbert, 2023); Mg 2p3/2 at 49.5 eV from the Fermi level in magnesium (as given by the X-Ray Data Booklet), with HSE06 made to match r²SCAN on MgCp2 gas instead; O 1s at 539.9 eV in H2O gas (as given by Ozaki et al., 2016). ", "known_errors": "Our lab check was on OH, water and small molecules on oxides, half of them on TiO₂. r²SCAN missed 14 measured shifts between two lines of one element in one sample by 0.30 eV on average, or 11% of their mean size (HSE06 by 0.31 eV and PBEsol by 0.29 eV), and by 1.1 at most, and had the right sign in 14 of the 14 of 0.2 eV or more. It missed 4 distances between lines of unlike elements by 0.34 eV on average, or 0.16% (HSE06 by 0.26 eV and PBEsol by 0.53 eV), and by 0.5 at most. That met our own marks. The scale of Mg is set in a metallic crystal, and carries over to other materials less well. On such scales r²SCAN's binding energies of gases were off from measurements by -0.1 to +0.1 eV for Sn, -1.2 to -0.3 eV for Ti, -1.1 to -0.3 eV for Cr, +0.3 to +0.4 eV for Fe and +0.2 to +0.9 eV for Co (at most 0.3%), and no other element was tested. A distance between such a line and another element's has that error too, and shifts between like compounds should be surer. On the molecules by which we chose the PAW files, r²SCAN's shifts differed on average from those of all-electron PySCF, whose whole core relaxes, by 0.04 eV for N (1%; 8 molecules; 0.02 eV in the final-state part alone), 0.29 eV for Mg (12%; 4 molecules; 0.07 eV in the final-state part alone) and 0.03 eV for O (2%; 8 molecules; 0.05 eV in the final-state part alone). In tests on a few insulators and semiconductors, a line moved by 0.03 eV on average and 0.16 at most with the holes twice as far apart, at the same coverage (21 holes, in PBEsol); by 0.03 eV on average and 0.10 at most with a thicker slab (9 holes, in PBEsol); by 0.01 eV on average and 0.08 at most with a finer k-mesh (15 holes, in PBEsol); by 0.03 eV on average and 0.13 at most with a cutoff of 600 eV and exact projectors (9 holes, in r²SCAN). Between our thin slabs of one compound, the distance of the substrate's own lines from each other varies by up to about 0.4 eV (0.7 in SrTiO₃). No shift of a surface species from a free molecule was checked against measurements, and such a one also has the error of the face's vacuum level. The lines are for this coverage, and include the field of the species in the other cells. In three PBEsol tests outside metals, a quarter of the coverage moved a line by 0.14 to 0.37 eV, or 14 to 27% of the species' change to the vacuum level. A line also depends on its structure: bonds 0.02 Å shorter moved one molecule's Hf 4f by 0.22 eV.", "substrate": {"about": "Its own lines are of a hole on one atom near the clean slab's middle, which is only 2 Å under its outermost atoms, moved by their initial-state shifts to the mean of that element's atoms there.", "binding_energy_eV": {"Mg 2p3/2": {"r²SCAN": 53.14, "HSE06": 53.14, "PBEsol": 53.01}, "O 1s": {"r²SCAN": 533.87, "HSE06": 533.69, "PBEsol": 534.04}}, "electronic_permittivity_in_the_slab's_middle_in_r²SCAN": 3.2, "change_of_the_vacuum_level_from_the_clean_face's_in_r²SCAN_eV": -0.49}, "lines": [{"line": "N 1s", "atom": "N1", "which_is": "N in NH3, bonded to 3 H, and to Mg of the surface", "atoms_like_it_with_itself": 1, "bond_lengths_ang": {"H": [1.01, 1.01, 1.01], "surface Mg": [2.23]}, "height_over_the_clean_face's_outermost_heavy_atom_ang": 2.3, "binding_energy_eV": {"r²SCAN": 405.31, "HSE06": 405.32, "PBEsol": 405.22}, "shifts": [{"from": "free NH3's N bonded to 3 H", "eV": {"r²SCAN": -0.21, "HSE06": -0.2, "PBEsol": -0.3}, "initial-state_part_in_r²SCAN_eV": 1.08, "final-state_part_in_r²SCAN_eV": -1.29}], "in_r²SCAN": {"bader_charge_without_and_with_the_hole_e": [-1.25, -1.32], "species'_gain_of_bader_electrons_with_the_hole": 0.12, "correction_for_the_hole's_images_already_included_eV": 2.2}}, {"line": "Mg 2p3/2", "atom": "Mg2", "which_is": "surface Mg bonded to 5 O, and to N of the species", "atoms_like_it_with_itself": 1, "bond_lengths_ang": {"O": [2.12, 2.12, 2.13, 2.14, 2.2], "species N": [2.23]}, "height_over_the_clean_face's_outermost_heavy_atom_ang": 0.1, "binding_energy_eV": {"r²SCAN": 53.55, "HSE06": 53.6, "PBEsol": 53.42}, "shifts": [{"from": "the substrate's own line", "eV": {"r²SCAN": 0.4, "HSE06": 0.45, "PBEsol": 0.41}, "initial-state_part_in_r²SCAN_eV": 0.16, "final-state_part_in_r²SCAN_eV": 0.24}], "in_r²SCAN": {"bader_charge_without_and_with_the_hole_e": [1.68, 2.28], "correction_for_the_hole's_images_already_included_eV": 1.9}}], "agreement_of_the_functionals": {"shifts_whose_sign_they_agree_on": 2, "shifts_whose_sign_they_disagree_on": 0, "their_mean_span": "0.07 eV, or 24% of the shifts' mean size"}, "clean_face's_top_atoms'_binding_energies_in_r²SCAN_eV": ["Mg bonded to 5 O, 0.0 Å deep: 53.87"], "structure": {"about": "In Å, with z along the outward normal. The atoms with lines are numbered, and the rest of the species and the slab's nearest atoms follow.", "cell_ang": [[11.866, 0.0, 0.0], [0.0, 11.866, 0.0], [0.0, 0.0, 18.0]], "atoms": ["N1 0.00 0.00 0.00", "Mg2 0.09 0.07 -2.23", "H 0.87 -0.24 0.46", "H -0.67 -0.73 0.20", "H -0.35 0.86 0.41", "O 1.59 1.57 -2.32", "O 1.59 -1.43 -2.32", "O -1.42 1.57 -2.32", "O -1.42 -1.44 -2.32", "O 0.08 0.07 -4.43", "Mg 3.05 0.07 -2.38", "Mg 0.09 3.03 -2.38", "Mg 0.09 -2.90 -2.38", "Mg -2.88 0.07 -2.38", "Mg 1.56 1.54 -4.43", "Mg 1.56 -1.41 -4.43", "Mg -1.39 1.54 -4.43", "Mg -1.39 -1.41 -4.43"]}, "run_times": ["the ground state of a slab in VASP, in PBEsol and then r²SCAN and then HSE06, with its answer to a field (100 atoms): 662 s on 16 vCPUs (AMD EPYC).", "a core hole of a slab in VASP, in PBEsol and then r²SCAN and then HSE06, 2 runs (100 atoms): 372 to 452 s each on 16 vCPUs (AMD EPYC)."]}